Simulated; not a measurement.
{"material": "amorphous SiO₂/largely crystalline HfO₂ with an oxide layer of 75% Zr and 25% Ce", "family": "dipole layers between amorphous silica and largely crystalline hafnia", "design": {"dopant": "Ce", "codopant": "Zr", "share": 75}, "added_cations_1e14_per_cm2": {"Ce": 1.81, "Zr": 5.44}, "method": "Learned potentials made this structure. NEP89 quenched the two films, and PET-MAD relaxed them, and then, with every mass set to 25 u, melted the middle of the stack at 5000 K, held it at 3200 K for 4.5 ps, cooled it to 1400 K in 9 ps and then to 100 K, and relaxed it. r²SCAN at 500 eV (PAW, Γ point, dipole correction) then relaxed it for up to 12 steps, towards 0.12 eV/Å. Atoms tagged 0 stayed where the potentials put them, and those tagged 2 moved as one body. The undoped stacks' and crystalline oxides' values were calculated beforehand in the DFT code, with the same PAW files. A threshold shift is the vacuum step of a blank, which is the same stack with a layer of HfO₂, less this stack's.", "check_against_measurements": "This method missed its check: for six elements, differences between mean shifts were 0.32 V off, where 0.25 was allowed and predicting no change gives 0.44. That supports a large change's direction, and not its size. The other quantities are unchecked. No measured shift was compared for Ce. No measured shift was compared for Zr.", "limits": "There is no silicon channel, gate metal or fixed charge, and the layer was put at the interface by hand. The potentials have no explicit long-range electrostatics. PET-MAD's energies favour large dipoles more than r²SCAN's do, so it probably exaggerates differences between layers. The slab's free faces can set its gap. The melt's height is fixed by an assumed volume for each oxide, which the added thickness mostly repeats.", "note": "This is one small glass. Its step scatters from glass to glass by 0.6 to 1.2 V, depending on the layer, so only the mean of many is a prediction. A state's shares are as the DFT code divides it among the atoms, and another division would give other shares.", "zero_of_the_shifts": "The blank only adds HfO₂ to HfO₂, which should shift nothing, yet its vacuum step lies 0.26 ± 0.05 V from that of the stack with no layer, for an unknown cause. So the zero of these shifts is unsure by about that much, and those from the blank were mostly more negative than the measured ones.", "threshold_shift_of_all_cells_V": {"mean": -0.289, "standard_error": 0.06, "cells": 124, "mean_from_the_stack_with_no_layer": -0.02}, "r2SCAN": {"vacuum_step_hafnia_less_silica_eV": -1.999, "slab_gap_eV": 1.587, "highest_filled_state_shares": {"Si": 0.02, "O": 0.95, "Hf": 0.0, "Zr": 0.02, "Ce": 0.0}, "lowest_empty_state_shares": {"Si": 0.0, "O": 0.04, "Hf": 0.0, "Zr": 0.0, "Ce": 0.96}, "threshold_shift_V": 0.603, "largest_force_left_eV_per_angstrom": 0.113, "dopants": {"Ce": {"effective_coordination_number": 4.23, "oxygen_bond_angstrom": 2.156, "share_of_its_oxygens_on_Si": 0.56, "share_of_its_oxygens_on_Hf": 0.22}, "Zr": {"effective_coordination_number": 5.24, "oxygen_bond_angstrom": 2.077, "share_of_its_oxygens_on_Si": 0.32, "share_of_its_oxygens_on_Hf": 0.6}}, "Si_O_Si_bridges": 42, "oxygens_on_one_Si": 12, "O_O_bonds": 0}, "structure_from_the_learned_potentials": {"cell_angstrom": [10.5, 10.5, 29.0], "elements": "Si O O Si O O O O O O O O O O Si O O O O Si O Si O Si O O O Si O O Si O Si Si O O O O O Si O O Si Si Si Si Si O O O O O O Si Si O O O Si Si Si Si O O O O O O Si Si O O O O Hf O O Hf Hf O O Hf O O O O O Hf Hf O O Hf Hf O O Hf O O O O O Hf O O O Hf Hf Hf O O Hf O O O Hf O O O O O O O O Hf O Hf Hf Hf Hf O O O O O O O O Hf Hf Hf Hf O O O Zr O O Zr Ce O O O Zr O Zr O O O O O O Ce O Zr O Zr O O", "tags": "100111110011010010000000101011011001100100010100000110010011110011111001221221222221111112221121211121212221121212221122112211212111221212221111111111111111111111111111", "positions_angstrom": [[5.571, 4.953, 9.736], [6.033, 1.217, 6.186], [3.886, 8.082, 8.502], [2.656, 9.158, 13.821], [0.607, 4.104, 11.704], [0.376, 6.691, 11.654], [9.894, 0.621, 9.849], [6.665, 3.773, 9.648], [4.447, 2.524, 7.913], [1.002, 2.716, 5.149], [3.084, 2.988, 12.407], [7.848, 2.669, 11.629], [8.086, 0.843, 7.872], [1.633, 7.989, 9.75], [3.244, 1.565, 8.442], [6.092, 9.52, 7.718], [1.674, 6.378, 16.754], [9.304, 9.105, 7.921], [6.905, 5.936, 5.915], [1.547, 9.244, 5.753], [5.449, 5.414, 8.165], [9.769, 4.477, 8.382], [0.288, 3.91, 7.282], [2.596, 6.413, 5.876], [6.25, 10.417, 12.269], [10.462, 9.365, 5.474], [7.796, 9.703, 10.063], [6.982, 0.121, 6.888], [3.606, 1.496, 17.995], [4.113, 4.416, 10.251], [2.14, 1.703, 5.764], [8.185, 6.01, 13.162], [6.799, 6.454, 12.37], [4.805, 9.402, 8.689], [7.857, 9.764, 5.82], [9.09, 3.242, 9.176], [1.712, 9.543, 15.206], [8.753, 5.523, 7.692], [1.642, 5.239, 5.278], [3.693, 2.987, 10.895], [5.622, 3.816, 6.014], [9.032, 7.354, 5.857], [8.516, 5.862, 6.128], [8.375, 1.938, 12.979], [4.952, 2.414, 6.362], [10.177, 0.292, 11.444], [9.152, 8.893, 6.286], [4.192, 6.049, 5.857], [2.104, 0.169, 5.212], [2.278, 7.878, 5.171], [9.487, 4.816, 5.267], [2.762, 2.117, 9.872], [10.382, 9.2, 11.378], [5.515, 5.344, 6.529], [2.284, 7.912, 8.253], [5.273, 9.3, 10.222], [2.138, 6.531, 7.431], [2.01, 1.713, 7.4], [8.807, 10.314, 8.946], [1.047, 8.111, 11.264], [10.389, 5.321, 10.954], [8.079, 3.654, 10.382], [3.814, 0.082, 8.28], [1.738, 9.137, 7.357], [0.24, 5.333, 9.379], [8.921, 0.509, 12.467], [6.171, 5.899, 10.921], [1.937, 2.354, 15.234], [6.627, 9.336, 11.126], [0.465, 4.179, 5.692], [3.65, 2.209, 5.415], [5.678, 6.085, 13.494], [7.291, 10.061, 23.784], [2.043, 3.05, 23.802], [7.588, 8.382, 19.705], [2.044, 10.055, 23.79], [4.487, 6.547, 23.851], [2.294, 8.222, 19.753], [5.916, 3.05, 22.31], [9.731, 3.054, 23.848], [7.291, 3.058, 23.778], [0.671, 10.056, 22.318], [9.733, 6.557, 23.842], [0.878, 2.943, 20.144], [9.014, 8.526, 18.025], [1.112, 8.568, 18.055], [7.297, 4.491, 15.269], [1.928, 4.49, 15.976], [7.834, 4.953, 19.741], [2.043, 6.557, 23.8], [4.487, 3.045, 23.846], [0.673, 3.056, 22.327], [2.338, 4.76, 19.659], [8.648, 3.03, 19.813], [10.056, 4.805, 22.032], [4.907, 10.031, 18.418], [2.08, 8.303, 21.838], [0.918, 10.08, 20.195], [6.156, 10.123, 20.178], [8.722, 10.097, 20.049], [7.328, 8.304, 21.833], [10.167, 6.809, 17.98], [10.054, 8.306, 22.026], [0.994, 6.522, 19.882], [2.083, 4.808, 21.845], [8.586, 8.305, 23.415], [3.335, 1.298, 23.423], [7.532, 1.298, 19.727], [3.509, 6.474, 20.048], [7.329, 4.813, 21.829], [2.322, 1.362, 19.712], [4.486, 10.048, 23.848], [1.075, 1.034, 17.918], [9.732, 10.055, 23.841], [8.582, 1.305, 23.412], [7.326, 1.306, 21.826], [6.179, 8.378, 18.275], [6.293, 6.589, 20.218], [10.055, 1.308, 22.028], [4.8, 1.298, 22.026], [6.245, 1.23, 18.098], [3.936, 9.932, 16.563], [4.805, 4.801, 22.035], [3.335, 8.297, 23.424], [6.137, 2.935, 20.157], [5.022, 6.516, 18.606], [8.583, 4.805, 23.415], [10.143, 10.074, 18.597], [5.917, 10.051, 22.316], [8.778, 6.765, 19.748], [6.454, 4.862, 18.283], [3.45, 3.046, 20.008], [2.079, 1.31, 21.838], [4.803, 8.299, 22.033], [9.538, 4.909, 18.5], [7.293, 6.556, 23.794], [0.689, 4.649, 14.459], [0.674, 6.556, 22.323], [5.922, 6.551, 22.32], [3.338, 4.798, 23.428], [10.138, 3.006, 18.342], [3.716, 8.155, 18.304], [3.43, 10.112, 19.816], [9.391, 3.296, 16.426], [5.364, 5.278, 15.266], [6.986, 8.014, 11.966], [5.429, 3.174, 16.394], [2.939, 7.944, 16.361], [5.04, 1.35, 13.044], [0.824, 1.195, 12.129], [8.962, 1.211, 18.066], [3.45, 7.903, 14.453], [4.964, 3.107, 18.478], [4.764, 6.726, 16.508], [9.141, 5.107, 14.691], [3.468, 0.058, 13.69], [3.84, 4.815, 18.199], [3.572, 4.581, 14.994], [9.484, 2.871, 13.7], [1.459, 3.901, 17.888], [8.766, 5.036, 10.923], [7.451, 2.507, 16.206], [7.15, 1.764, 14.063], [2.409, 0.767, 16.313], [2.095, 8.628, 12.398], [1.122, 2.905, 13.152], [5.026, 2.078, 11.129], [9.478, 6.357, 16.16]]}, "structure_after_r2SCAN": {"cell_angstrom": [10.5, 10.5, 29.0], "elements": "Si O O Si O O O O O O O O O O Si O O O O Si O Si O Si O O O Si O O Si O Si Si O O O O O Si O O Si Si Si Si Si O O O O O O Si Si O O O Si Si Si Si O O O O O O Si Si O O O O Hf O O Hf Hf O O Hf O O O O O Hf Hf O O Hf Hf O O Hf O O O O O Hf O O O Hf Hf Hf O O Hf O O O Hf O O O O O O O O Hf O Hf Hf Hf Hf O O O O O O O O Hf Hf Hf Hf O O O Zr O O Zr Ce O O O Zr O Zr O O O O O O Ce O Zr O Zr O O", "tags": "100111110011010010000000101011011001100100010100000110010011110011111001221221222221111112221121211121212221121212221122112211212111221212221111111111111111111111111111", "positions_angstrom": [[5.62, 4.947, 9.712], [6.033, 1.217, 6.186], [3.886, 8.082, 8.502], [2.662, 9.105, 13.706], [0.789, 3.974, 11.567], [0.444, 6.566, 11.688], [9.919, 0.548, 9.847], [6.699, 3.756, 9.646], [4.447, 2.524, 7.913], [1.002, 2.716, 5.149], [3.157, 2.889, 12.381], [7.846, 2.439, 11.481], [8.086, 0.843, 7.872], [1.602, 7.92, 9.722], [3.244, 1.565, 8.442], [6.092, 9.52, 7.718], [1.709, 6.238, 16.568], [9.304, 9.105, 7.921], [6.905, 5.936, 5.915], [1.547, 9.244, 5.753], [5.449, 5.414, 8.165], [9.769, 4.477, 8.382], [0.288, 3.91, 7.282], [2.596, 6.413, 5.876], [6.212, 10.399, 12.276], [10.462, 9.365, 5.474], [7.773, 9.72, 10.056], [6.982, 0.121, 6.888], [3.629, 1.342, 17.735], [4.185, 4.404, 10.29], [2.14, 1.703, 5.764], [8.212, 6.044, 13.097], [6.834, 6.457, 12.292], [4.805, 9.402, 8.689], [7.857, 9.764, 5.82], [9.112, 3.201, 9.118], [1.685, 9.361, 15.081], [8.753, 5.523, 7.692], [1.642, 5.239, 5.278], [3.745, 2.958, 10.86], [5.622, 3.816, 6.014], [9.032, 7.354, 5.857], [8.516, 5.862, 6.128], [8.395, 1.813, 12.861], [4.952, 2.414, 6.362], [10.193, 0.142, 11.415], [9.152, 8.893, 6.286], [4.192, 6.049, 5.857], [2.104, 0.169, 5.212], [2.278, 7.878, 5.171], [9.487, 4.816, 5.267], [2.769, 2.114, 9.873], [10.327, 9.043, 11.343], [5.515, 5.344, 6.529], [2.284, 7.912, 8.253], [5.253, 9.302, 10.227], [2.138, 6.531, 7.431], [2.01, 1.713, 7.4], [8.798, 10.303, 8.934], [1.033, 8.002, 11.228], [10.467, 5.201, 10.956], [8.116, 3.54, 10.347], [3.814, 0.082, 8.28], [1.738, 9.137, 7.357], [0.209, 5.35, 9.377], [8.954, 0.362, 12.459], [6.284, 5.947, 10.807], [1.988, 2.256, 15.061], [6.611, 9.341, 11.112], [0.465, 4.179, 5.692], [3.65, 2.209, 5.415], [5.686, 5.979, 13.342], [7.33, 9.875, 23.526], [2.082, 2.864, 23.544], [7.633, 8.211, 19.445], [2.082, 9.869, 23.532], [4.526, 6.361, 23.593], [2.332, 8.057, 19.512], [5.954, 2.864, 22.052], [9.77, 2.868, 23.59], [7.33, 2.872, 23.52], [0.709, 9.87, 22.06], [9.771, 6.372, 23.584], [0.911, 2.749, 19.904], [9.055, 8.36, 17.794], [1.156, 8.402, 17.839], [7.333, 4.331, 15.038], [2.002, 4.371, 15.799], [7.864, 4.777, 19.491], [2.082, 6.372, 23.542], [4.526, 2.859, 23.588], [0.712, 2.871, 22.069], [2.381, 4.585, 19.415], [8.672, 2.854, 19.57], [10.095, 4.619, 21.774], [4.957, 9.848, 18.176], [2.118, 8.117, 21.58], [0.962, 9.91, 19.944], [6.202, 9.94, 19.922], [8.764, 9.927, 19.803], [7.366, 8.119, 21.575], [10.214, 6.647, 17.784], [10.093, 8.12, 21.768], [1.036, 6.343, 19.644], [2.121, 4.622, 21.587], [8.624, 8.12, 23.157], [3.374, 1.112, 23.165], [7.569, 1.119, 19.481], [3.552, 6.279, 19.794], [7.368, 4.627, 21.571], [2.358, 1.184, 19.456], [4.525, 9.862, 23.59], [1.116, 0.863, 17.667], [9.771, 9.87, 23.583], [8.621, 1.119, 23.154], [7.365, 1.12, 21.568], [6.224, 8.205, 18.017], [6.335, 6.399, 19.951], [10.094, 1.123, 21.77], [4.838, 1.113, 21.768], [6.277, 1.067, 17.852], [3.982, 9.761, 16.352], [4.844, 4.616, 21.777], [3.374, 8.111, 23.166], [6.166, 2.757, 19.901], [5.053, 6.334, 18.36], [8.622, 4.619, 23.157], [10.18, 9.909, 18.349], [5.956, 9.865, 22.058], [8.816, 6.592, 19.513], [6.492, 4.65, 18.005], [3.491, 2.873, 19.752], [2.118, 1.124, 21.58], [4.842, 8.113, 21.775], [9.587, 4.736, 18.3], [7.331, 6.371, 23.536], [0.73, 4.519, 14.314], [0.712, 6.37, 22.065], [5.96, 6.366, 22.062], [3.377, 4.613, 23.17], [10.183, 2.837, 18.13], [3.772, 7.985, 18.092], [3.474, 9.949, 19.56], [9.428, 3.174, 16.223], [5.402, 5.12, 15.079], [6.977, 8.034, 11.963], [5.434, 2.972, 16.109], [2.98, 7.799, 16.164], [5.019, 1.351, 13.018], [0.872, 1.011, 12.092], [9.0, 1.051, 17.829], [3.533, 7.87, 14.263], [4.98, 2.923, 18.231], [4.793, 6.579, 16.287], [9.184, 4.995, 14.507], [3.38, 0.077, 13.715], [3.866, 4.632, 17.91], [3.609, 4.47, 14.752], [9.504, 2.791, 13.513], [1.493, 3.736, 17.676], [8.861, 4.822, 11.041], [7.498, 2.388, 16.036], [7.174, 1.676, 13.945], [2.466, 0.619, 16.058], [2.107, 8.622, 12.28], [1.165, 2.76, 13.047], [5.067, 2.026, 11.08], [9.501, 6.201, 15.99]]}, "run_times": ["melt and quench of 2 cells with the learned potential PET-MAD, 64 runs (168 atoms): 2,177 to 7,781 s each on 4 vCPUs (AMD EPYC, Intel Xeon).", "r²SCAN relaxation, 128 runs (168 atoms): 385 to 3,536 s each on 16 vCPUs (AMD EPYC, Intel Xeon).", "HSE06 single point, 4 runs (168 atoms): 550 to 2,776 s each on 16 vCPUs (AMD EPYC, Intel Xeon)."]}